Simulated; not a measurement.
{"formula": "Tm4O4(BO3)Cl", "space_group": "P2_1/c", "property": "electric field gradients and quadrupole couplings", "method": {"name": "r²SCAN", "program": "our DFT code", "known_error": "In our tests on 74 crystals, 83 quadrupole couplings of various elements lay typically 10% from the measured ones, and within 25% four times in five, though small ones can be far off."}, "notes": ["The gradients are for atoms at rest. Vzz is the tensor's principal value of largest size. A coupling is the size of eQVzz/h, for the isotope's tabulated quadrupole moment Q (Stone, IAEA, INDC(NDS)-0833, 2021). A site's number counts its element's sites in the structure's order.", "Any hyperfine field from the 4f moments of Tm is left out.", "The remaining notes are on the crystal's structure and ground state.", "Tm is calculated as trivalent, with its 4f electrons held in the core, so their moment and levels are left out. Its PAW file is pslibrary's, regenerated with an added f projector that was set by agreement with VASP.", "Tm's empty 4f level may really lie below the conduction band, and narrow the gap.", "The gap in r²SCAN is usually too narrow, unless a real 4f level lies inside it."], "caution": "Some of these results are doubtful; see the notes after them.", "values": {"sites": {"Tm1": {"Vzz_1e21_V_per_m2": null}, "Tm2": {"Vzz_1e21_V_per_m2": null}, "Tm3": {"Vzz_1e21_V_per_m2": null}, "Tm4": {"Vzz_1e21_V_per_m2": null}, "B": {"Vzz_1e21_V_per_m2": 2.83, "asymmetry": 0.06, "isotope": "11B", "quadrupole_coupling_size_MHz": 2.78, "highest_NQR_line_MHz": 1.39}, "O1": {"Vzz_1e21_V_per_m2": 0.99, "asymmetry": 0.98, "isotope": "17O", "quadrupole_coupling_size_MHz": 0.614, "highest_NQR_line_MHz": 0.163}, "O2": {"Vzz_1e21_V_per_m2": -0.89, "asymmetry": 0.49, "isotope": "17O", "quadrupole_coupling_size_MHz": 0.552, "highest_NQR_line_MHz": 0.159}, "O3": {"Vzz_1e21_V_per_m2": 1.24, "asymmetry": 0.77, "isotope": "17O", "quadrupole_coupling_size_MHz": 0.767, "highest_NQR_line_MHz": 0.211}, "O4": {"Vzz_1e21_V_per_m2": -1.22, "asymmetry": 0.72, "isotope": "17O", "quadrupole_coupling_size_MHz": 0.756, "highest_NQR_line_MHz": 0.21}, "O5": {"Vzz_1e21_V_per_m2": -5.64, "asymmetry": 0.98, "isotope": "17O", "quadrupole_coupling_size_MHz": 3.49, "highest_NQR_line_MHz": 0.926}, "O6": {"Vzz_1e21_V_per_m2": -5.66, "asymmetry": 0.55, "isotope": "17O", "quadrupole_coupling_size_MHz": 3.51, "highest_NQR_line_MHz": 0.999}, "O7": {"Vzz_1e21_V_per_m2": -6.94, "asymmetry": 0.59, "isotope": "17O", "quadrupole_coupling_size_MHz": 4.3, "highest_NQR_line_MHz": 1.22}, "Cl": {"Vzz_1e21_V_per_m2": 3.66, "asymmetry": 0.33, "Vzz_axis": "at 34° to its shortest bond (to Tm)", "isotope": "35Cl", "quadrupole_coupling_size_MHz": 7.23, "highest_NQR_line_MHz": 3.68}}}, "structure": {"cell": {"a": 8.403, "b": 7.875, "c": 11.953, "beta": 118.92}, "sites": [["Tm", "4e", 0.0677, 0.1403, 0.4184], ["Tm", "4e", 0.0722, 0.6169, 0.4067], ["Tm", "4e", 0.295, 0.1239, 0.7768], ["Tm", "4e", 0.3178, 0.6147, 0.7778], ["B", "4e", 0.3701, 0.1317, 0.0859], ["O", "4e", 0.04, 0.1226, 0.5971], ["O", "4e", 0.0765, 0.6205, 0.5928], ["O", "4e", 0.1809, 0.1176, 0.2825], ["O", "4e", 0.1874, 0.6374, 0.2716], ["O", "4e", 0.2705, 0.1091, 0.9559], ["O", "4e", 0.3869, 0.2072, 0.6334], ["O", "4e", 0.4415, 0.5022, 0.6674], ["Cl", "4e", 0.3802, 0.6552, 0.0293]], "relaxed_in": "r²SCAN", "starting_structure": "a calculated one from the Materials Project"}, "ground_state": {"method": "r²SCAN", "program": "our DFT code", "energy_above_hull_meV_per_atom": 2, "magnetic_order_without_4f_moments": "none"}, "notes_on_the_results": {"notes": ["In 10²¹ V/m², Vzz comes out as +20.1 (asymmetry 0.66) at Tm1, +20.4 (asymmetry 0.62) at Tm2, −15.0 (asymmetry 1.00) at Tm3 and +19.9 (asymmetry 0.64) at Tm4. That isn't given as a value, since the 4f electrons are frozen as a round shell, which leaves out their own gradient.", "By Löwdin's projections, Cl's p orbital along the axis of Vzz holds 1.79 electrons, and the two across it 1.84 each on average. These counts move charge from anions to cations, so they compare only between sites with like neighbours, and to about 0.03 electron. In our tests an imbalance of under 0.2 electron followed the gradient poorly.", "Where the asymmetry is near 1, Vzz's sign and axis say little."]}, "run_times": {"this_property": ["Our DFT code, r²SCAN single point with electric field gradients (52 atoms, 60 k-points): 23 s on 16 vCPUs (AMD EPYC).", "Our DFT code, r²SCAN single point (52 atoms, 60 k-points): 43 s on 16 vCPUs (AMD EPYC).", "Together these used 18 vCPU-minutes."]}}